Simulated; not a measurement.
{"formula": "K2NaScF6", "space_group": "Fm-3m", "property": "Bader charges", "method": {"name": "r²SCAN, with Bader's analysis of the density", "program": "our DFT code", "known_error": "In our tests on over 100 crystals, our DFT code's and VASP's mean charges of an element differed by 0.01 e in the median, and by about 0.3 e at most, in perchlorates, where our DFT code's match a calculation with all the electrons."}, "notes": ["A Bader charge is not an oxidation state: in a salt it's usually smaller, and in an alloy it also counts how the atoms share the space.", "Our own script averages the atoms' charges, and gives any maximum of the density on a bond between two like atoms of a non-metal or metalloid to those atoms.", "The remaining notes are on the crystal's structure and ground state.", "The gap of a halide in r²SCAN is typically 25 to 35% too narrow, by our tests."], "values": {"mean_charges_e": {"K": 0.91, "Na": 0.9, "Sc": 2.22, "F": -0.82}, "mean_basin_volumes_Å3": {"K": 19.7, "Na": 7.3, "Sc": 7.9, "F": 15.9}}, "structure": {"cell": {"a": 8.436}, "sites": [["K", "8c", 0.25, 0.25, 0.25], ["Na", "4a", 0, 0, 0], ["Sc", "4b", 0.5, 0.5, 0.5], ["F", "24e", 0.2622, 0, 0]], "relaxed_in": "r²SCAN", "starting_structure": "a measured one from the Crystallography Open Database"}, "ground_state": {"method": "r²SCAN", "program": "our DFT code", "energy_above_hull_meV_per_atom": 0, "magnetic_order": "none"}, "run_times": {"this_property": ["Our DFT code, r²SCAN single point with Bader charges (10 atoms, 7×7×7 k-mesh): 5 s on 4 vCPUs (AMD EPYC)."]}}